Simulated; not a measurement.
{"material": "amorphous Ta₀.₈Nb₀.₂O₁.₅₂N₀.₆₅ on monolayer MoS₂", "family": "amorphous insulators on monolayer channels", "design": {"channel": "MoS2", "host": "Ta", "guest": "Nb", "share": 0.2, "nitrogen": 0.3}, "what": "one periodic stack of amorphous Ta₀.₈Nb₀.₂O₁.₅₂N₀.₆₅ and monolayer MoS₂, with two interfaces", "formula": "Mo12Nb7Ta28H8N23O57S24", "method": "A stack is periodic, with one perfect trigonal prismatic sheet of 12 formula units between the two faces of a film of the insulator. The film was melted and quenched alone by the learned potential PET-MAD, with every mass set to 25 u, and four hydrogens on each face, which extra anions balance (two H₂O in an oxide). Restraints kept it within 21 Å, the anions apart, and each hydrogen on an anion near its face. That potential, with D3's dispersion, laid the sheet on the film and set the stack's height. Then r²SCAN+rVV10 relaxed its atoms for up to about eight steps at Γ, and r²SCAN at one other k-point lined up the sheet and the film's middle by the potentials at their atoms. The insulator's edges are medians over 6 cells of the glass alone, which PET-MAD quenched and r²SCAN relaxed. They are from PBE0 with 1/ε∞ of exact exchange, in one snapshot of PET-MAD's zero-point and 300 K vibrations. The sheet is cut from the 2H crystal, as r²SCAN+rVV10 relaxes that. Its edges are the free sheet's in HSE06, each moved as spin–orbit coupling moves r²SCAN's. The code is our DFT code, but for the crystal, the spin–orbit shifts and the glass's ε∞, which are VASP's.", "check_against_measurements": {"summary": "This method failed its check, against 20 barriers for holes by photoemission on MoS₂ and WS₂ of one or more layers. A change of insulator was 1.31 eV off (root mean square), where 0.5 was allowed and predicting no change gives 1.28. The values were 1.0 eV off, and the worst, one each of TiO₂ and ZnO, 2.5 eV. Three changes of channel on silica were 0.95 eV off, against 0.57. Six conduction edges by internal photoemission were from 0.4 eV too low to 1.4 eV too high. These figures are from before hydrogen was tethered to the anions in the melt. The channel's gap, which the barrier for electrons subtracts, is unchecked, as are the density, the permittivity and the bonds.", "properties": {}}, "caveats": ["The barriers rest on the dipoles of the film's faces, which the potential and the assumed amount of hydrogen set, and the standard errors leave that out. The potential feels no long-range field, and nothing keeps a film unpolarised. So a stack's barriers are for the film's middle, between faces whose own can differ by 2 eV. An insulator that is grown on a sheet may meet it quite differently, and its screening of the sheet's gap isn't included.", "A stack has a gap if r²SCAN gives it over 0.3 eV at its one k-point. The others are averaged in, and the mean is unsound if they are the majority.", "By our own rule, a cell is partly crystallised if its cations' strongest Bragg peak is over half a perfect crystal's. Glassy ones have 0.15 to 0.4 of it, and some lie between.", "The hybrid's gaps of these glasses can miss those of real films by about 2 eV either way. Silica's is 9.9 eV against a measured 8.9 (Afanas'ev and Stesmans, 2000).", "The quick quench leaves defects in some films, such as molecules of water, or silicon with under four anions."], "this_stack": {"electron_barrier_ev": -0.031, "hole_barrier_ev": 1.587, "r2scan_gap_at_one_k_point_ev": 1.389}, "mean_of_all_stacks": {"electron_barrier_ev": 0.465, "hole_barrier_ev": 1.091, "percent_with_a_gap": 100.0}, "partly_crystallised": false, "strongest_bragg_peak_of_the_cations": 0.298, "closest_pair_across_without_hydrogen": {"atoms": "S–O", "angstrom": 3.07}, "hydrogens_on_no_anion": 0, "oxygens_with_two_or_more_hydrogens": 1, "quench_ps": 14.4, "structure_from_learned_potential": {"lattice_angstrom": [[11.0, 0.0, 0.0], [-5.5, 9.526, 0.0], [0.0, 0.0, 26.734]], "sites_fractional": [["Mo", 0.1708, 0.6661, 0.0552], ["S", 0.8365, 0.3322, 0.9971], ["S", 0.8371, 0.3327, 0.1135], ["Mo", 0.3378, 0.9988, 0.0557], ["S", 0.0044, 0.666, 0.9972], ["S", 0.0043, 0.665, 0.1135], ["Mo", 0.1711, 0.167, 0.0559], ["S", 0.8367, 0.8315, 0.9975], ["S", 0.8368, 0.8323, 0.1139], ["Mo", 0.3368, 0.4987, 0.0556], ["S", 0.0039, 0.1653, 0.9975], ["S", 0.0036, 0.1668, 0.1131], ["Mo", 0.5028, 0.8319, 0.0553], ["S", 0.171, 0.4993, 0.9972], ["S", 0.1701, 0.4995, 0.1135], ["Mo", 0.5029, 0.3323, 0.056], ["S", 0.1701, 0.0001, 0.9989], ["S", 0.1711, 0.9984, 0.1134], ["Mo", 0.6696, 0.665, 0.0557], ["S", 0.3374, 0.3327, 0.9977], ["S", 0.3368, 0.3331, 0.1141], ["Mo", 0.8364, 0.9985, 0.0556], ["S", 0.5033, 0.6652, 0.9975], ["S", 0.5029, 0.666, 0.1138], ["Mo", 0.6696, 0.1652, 0.0556], ["S", 0.3374, 0.8328, 0.9973], ["S", 0.337, 0.8321, 0.1136], ["Mo", 0.837, 0.4992, 0.0552], ["S", 0.5032, 0.1663, 0.9979], ["S", 0.5037, 0.1658, 0.114], ["Mo", 0.0033, 0.831, 0.0558], ["S", 0.6686, 0.4981, 0.9977], ["S", 0.6707, 0.4992, 0.1141], ["Mo", 0.0038, 0.3327, 0.0552], ["S", 0.6698, 0.9987, 0.9974], ["S", 0.6688, 0.998, 0.1136], ["O", 0.0958, 0.348, 0.5681], ["Ta", 0.3404, 0.0708, 0.7151], ["O", 0.9589, 0.7688, 0.458], ["Ta", 0.6569, 0.6094, 0.5518], ["O", 0.9721, 0.7147, 0.6683], ["Ta", 0.6899, 0.8304, 0.7802], ["Ta", 0.0315, 0.0955, 0.6614], ["O", 0.9662, 0.8431, 0.3217], ["O", 0.2524, 0.6641, 0.4727], ["O", 0.3767, 0.8764, 0.803], ["Ta", 0.542, 0.3643, 0.4436], ["O", 0.4632, 0.4524, 0.4043], ["O", 0.8359, 0.1401, 0.2074], ["O", 0.9832, 0.3717, 0.8059], ["O", 0.4804, 0.6414, 0.5404], ["N", 0.1773, 0.0891, 0.7015], ["O", 0.7514, 0.7654, 0.7208], ["Ta", 0.5138, 0.3381, 0.6484], ["Ta", 0.3003, 0.3685, 0.586], ["O", 0.555, 0.9424, 0.6311], ["O", 0.9373, 0.1054, 0.3327], ["O", 0.8297, 0.5782, 0.8945], ["N", 0.9706, 0.1089, 0.7351], ["Ta", 0.3927, 0.9665, 0.6018], ["N", 0.8675, 0.1346, 0.6435], ["O", 0.7608, 0.2042, 0.7428], ["Nb", 0.9474, 0.3158, 0.6039], ["Ta", 0.4028, 0.7962, 0.741], ["Ta", 0.184, 0.1912, 0.4678], ["O", 0.2899, 0.3375, 0.5151], ["Ta", 0.9345, 0.1161, 0.253], ["O", 0.1893, 0.8527, 0.5964], ["O", 0.6486, 0.2919, 0.4818], ["Ta", 0.896, 0.1646, 0.7901], ["O", 0.6638, 0.7116, 0.3522], ["Nb", 0.836, 0.4374, 0.3753], ["O", 0.4329, 0.683, 0.685], ["N", 0.0582, 0.0605, 0.2217], ["O", 0.0577, 0.1732, 0.8258], ["O", 0.3939, 0.1289, 0.6378], ["O", 0.6322, 0.5203, 0.4878], ["N", 0.5065, 0.1561, 0.8666], ["N", 0.6447, 0.7162, 0.617], ["O", 0.5588, 0.943, 0.4847], ["Ta", 0.6552, 0.1428, 0.5079], ["Ta", 0.1602, 0.1688, 0.7692], ["Nb", 0.087, 0.6921, 0.4667], ["Ta", 0.0167, 0.7106, 0.288], ["O", 0.9924, 0.5023, 0.6197], ["O", 0.6871, 0.2413, 0.6531], ["N", 0.8283, 0.647, 0.5852], ["O", 0.8058, 0.2315, 0.554], ["Ta", 0.292, 0.8101, 0.3393], ["N", 0.352, 0.9057, 0.6987], ["N", 0.5098, 0.4171, 0.5821], ["O", 0.7813, 0.9222, 0.2758], ["Ta", 0.0141, 0.6774, 0.6012], ["N", 0.0388, 0.0535, 0.5053], ["N", 0.8587, 0.5531, 0.3249], ["Ta", 0.7972, 0.7122, 0.6603], ["Ta", 0.7002, 0.0899, 0.6775], ["Ta", 0.8334, 0.6125, 0.8307], ["O", 0.7875, 0.17, 0.4472], ["O", 0.6149, 0.9249, 0.7257], ["N", 0.8395, 0.9572, 0.4108], ["N", 0.4905, 0.0804, 0.5499], ["N", 0.2747, 0.0776, 0.7893], ["Ta", 0.0457, 0.5359, 0.7697], ["Nb", 0.4836, 0.73, 0.6143], ["Ta", 0.911, 0.1649, 0.4018], ["N", 0.1361, 0.6175, 0.3076], ["O", 0.6911, 0.4925, 0.6795], ["N", 0.9304, 0.33, 0.3582], ["O", 0.6373, 0.3482, 0.3875], ["Nb", 0.8305, 0.8854, 0.3377], ["O", 0.4908, 0.6932, 0.4345], ["O", 0.0249, 0.6712, 0.8077], ["O", 0.1353, 0.0374, 0.4114], ["O", 0.1683, 0.185, 0.6079], ["O", 0.4289, 0.751, 0.3401], ["N", 0.2284, 0.6014, 0.7436], ["O", 0.1692, 0.7813, 0.3932], ["O", 0.968, 0.6874, 0.2255], ["Nb", 0.2823, 0.0028, 0.4227], ["O", 0.7467, 0.7938, 0.5138], ["O", 0.2625, 0.3604, 0.7551], ["O", 0.0352, 0.6339, 0.531], ["N", 0.2007, 0.8946, 0.8897], ["N", 0.5131, 0.2431, 0.722], ["O", 0.7676, 0.7413, 0.8211], ["Ta", 0.8968, 0.8945, 0.4705], ["N", 0.3767, 0.3807, 0.6661], ["O", 0.5011, 0.7207, 0.7888], ["O", 0.3901, 0.797, 0.565], ["N", 0.7247, 0.44, 0.7947], ["O", 0.1028, 0.3506, 0.6701], ["Ta", 0.4699, 0.6118, 0.3705], ["O", 0.9535, 0.5329, 0.431], ["O", 0.0727, 0.3216, 0.2648], ["Ta", 0.715, 0.3615, 0.7321], ["O", 0.2235, 0.8777, 0.2897], ["O", 0.9225, 0.9123, 0.6427], ["N", 0.7548, 0.9996, 0.8173], ["O", 0.2387, 0.8946, 0.4796], ["O", 0.2727, 0.473, 0.3515], ["O", 0.4044, 0.9957, 0.3734], ["O", 0.4919, 0.5068, 0.2996], ["O", 0.3128, 0.537, 0.6152], ["O", 0.0925, 0.2672, 0.4286], ["Ta", 0.4372, 0.7505, 0.494], ["Ta", 0.1062, 0.4361, 0.3199], ["N", 0.3698, 0.1886, 0.4552], ["Ta", 0.339, 0.9988, 0.8386], ["O", 0.9234, 0.4755, 0.7171], ["Nb", 0.2759, 0.4731, 0.6956], ["H", 0.4219, 0.4097, 0.2952], ["H", 0.1094, 0.0219, 0.2419], ["H", 0.0716, 0.0494, 0.1849], ["H", 0.5837, 0.5155, 0.297], ["H", 0.1901, 0.938, 0.9217], ["H", 0.1253, 0.7921, 0.8881], ["H", 0.5628, 0.2516, 0.8498], ["H", 0.5605, 0.1493, 0.8961]]}, "structure_after_r2scan": {"lattice_angstrom": [[11.0, 0.0, 0.0], [-5.5, 9.526, 0.0], [0.0, 0.0, 26.734]], "sites_fractional": [["Mo", 0.1843, 0.6858, 0.0539], ["S", 0.8506, 0.3521, 0.9955], ["S", 0.8512, 0.3526, 0.1127], ["Mo", 0.352, 0.0186, 0.0543], ["S", 0.0173, 0.6851, 0.9955], ["S", 0.0177, 0.6851, 0.1122], ["Mo", 0.1843, 0.1868, 0.0544], ["S", 0.8505, 0.8514, 0.9956], ["S", 0.8506, 0.8517, 0.1126], ["Mo", 0.3509, 0.5189, 0.0542], ["S", 0.0176, 0.1858, 0.9956], ["S", 0.017, 0.1862, 0.1122], ["Mo", 0.5178, 0.852, 0.0539], ["S", 0.1843, 0.5189, 0.9956], ["S", 0.1839, 0.5192, 0.1125], ["Mo", 0.5174, 0.3523, 0.0546], ["S", 0.1848, 0.0204, 0.9969], ["S", 0.1847, 0.0183, 0.1122], ["Mo", 0.6841, 0.685, 0.0542], ["S", 0.3512, 0.3525, 0.9959], ["S", 0.3507, 0.3527, 0.113], ["Mo", 0.8508, 0.0185, 0.054], ["S", 0.5177, 0.685, 0.9957], ["S", 0.5176, 0.6856, 0.1125], ["Mo", 0.6851, 0.1855, 0.0543], ["S", 0.3517, 0.8525, 0.9956], ["S", 0.3512, 0.8516, 0.1126], ["Mo", 0.8507, 0.5186, 0.0539], ["S", 0.5184, 0.1859, 0.9963], ["S", 0.5184, 0.1853, 0.1128], ["Mo", 0.0169, 0.8512, 0.0541], ["S", 0.683, 0.5179, 0.996], ["S", 0.6848, 0.5189, 0.1128], ["Mo", 0.0172, 0.3525, 0.054], ["S", 0.6846, 0.019, 0.9955], ["S", 0.684, 0.0179, 0.1124], ["O", 0.0931, 0.343, 0.566], ["Ta", 0.3395, 0.0685, 0.7152], ["O", 0.9542, 0.7642, 0.4592], ["Ta", 0.6559, 0.6086, 0.5519], ["O", 0.9701, 0.7064, 0.6687], ["Ta", 0.6881, 0.8256, 0.7807], ["Ta", 0.0319, 0.0968, 0.6627], ["O", 0.9635, 0.8348, 0.3231], ["O", 0.2477, 0.6579, 0.4711], ["O", 0.3681, 0.8652, 0.8028], ["Ta", 0.5389, 0.3609, 0.446], ["O", 0.4549, 0.4426, 0.4061], ["O", 0.8331, 0.1385, 0.2124], ["O", 0.9797, 0.3704, 0.8058], ["O", 0.478, 0.6376, 0.5412], ["N", 0.1708, 0.0824, 0.7032], ["O", 0.7567, 0.7608, 0.7227], ["Ta", 0.5138, 0.3329, 0.6471], ["Ta", 0.2944, 0.3615, 0.5837], ["O", 0.5524, 0.9316, 0.6298], ["O", 0.9278, 0.0947, 0.3347], ["O", 0.8377, 0.5715, 0.8929], ["N", 0.9692, 0.1102, 0.7356], ["Ta", 0.3892, 0.9598, 0.6045], ["N", 0.8618, 0.1295, 0.6447], ["O", 0.7545, 0.1954, 0.7422], ["Nb", 0.9439, 0.3063, 0.6026], ["Ta", 0.3983, 0.7863, 0.7416], ["Ta", 0.1802, 0.1837, 0.466], ["O", 0.2886, 0.3328, 0.5136], ["Ta", 0.9319, 0.1082, 0.2554], ["O", 0.187, 0.8453, 0.5985], ["O", 0.6459, 0.294, 0.4872], ["Ta", 0.8945, 0.1636, 0.7912], ["O", 0.6577, 0.7025, 0.3538], ["Nb", 0.8299, 0.428, 0.3758], ["O", 0.426, 0.6739, 0.6843], ["N", 0.0526, 0.0519, 0.2217], ["O", 0.053, 0.1686, 0.827], ["O", 0.3853, 0.1234, 0.6394], ["O", 0.6331, 0.5246, 0.4876], ["N", 0.4975, 0.1445, 0.8661], ["N", 0.6403, 0.7069, 0.619], ["O", 0.5455, 0.9375, 0.4843], ["Ta", 0.6479, 0.1381, 0.5086], ["Ta", 0.1569, 0.1647, 0.771], ["Nb", 0.084, 0.6887, 0.4661], ["Ta", 0.01, 0.6986, 0.2891], ["O", 0.9784, 0.4884, 0.6181], ["O", 0.6721, 0.2286, 0.6523], ["N", 0.8293, 0.6464, 0.5842], ["O", 0.8012, 0.2179, 0.5534], ["Ta", 0.2873, 0.8044, 0.3392], ["N", 0.3632, 0.9101, 0.698], ["N", 0.506, 0.4128, 0.5819], ["O", 0.779, 0.9125, 0.2774], ["Ta", 0.0104, 0.6692, 0.6012], ["N", 0.0411, 0.0485, 0.5058], ["N", 0.8491, 0.5434, 0.3256], ["Ta", 0.8003, 0.7141, 0.6609], ["Ta", 0.6921, 0.0813, 0.6779], ["Ta", 0.8378, 0.6155, 0.8305], ["O", 0.7726, 0.1621, 0.4459], ["O", 0.614, 0.9141, 0.7243], ["N", 0.8365, 0.95, 0.4129], ["N", 0.4881, 0.0756, 0.5529], ["N", 0.2719, 0.0727, 0.7899], ["Ta", 0.0381, 0.5317, 0.7681], ["Nb", 0.4799, 0.722, 0.6138], ["Ta", 0.902, 0.1568, 0.403], ["N", 0.136, 0.6115, 0.3082], ["O", 0.6893, 0.4856, 0.6782], ["N", 0.9225, 0.3201, 0.3584], ["O", 0.6326, 0.3396, 0.3911], ["Nb", 0.8262, 0.8748, 0.3393], ["O", 0.4895, 0.6869, 0.4367], ["O", 0.0258, 0.6753, 0.804], ["O", 0.1381, 0.0378, 0.4103], ["O", 0.1671, 0.1798, 0.6078], ["O", 0.4234, 0.7428, 0.3424], ["N", 0.2232, 0.5975, 0.7422], ["O", 0.1637, 0.7776, 0.3926], ["O", 0.9615, 0.6741, 0.2269], ["Nb", 0.2845, 0.0006, 0.4228], ["O", 0.744, 0.7971, 0.5175], ["O", 0.2597, 0.3555, 0.7561], ["O", 0.0368, 0.6314, 0.5311], ["N", 0.1878, 0.8897, 0.8896], ["N", 0.5099, 0.2402, 0.7238], ["O", 0.7624, 0.738, 0.8233], ["Ta", 0.8928, 0.8891, 0.4728], ["N", 0.3762, 0.3757, 0.6672], ["O", 0.4968, 0.7146, 0.7877], ["O", 0.3831, 0.7896, 0.5652], ["N", 0.7356, 0.4445, 0.7925], ["O", 0.1019, 0.3387, 0.6678], ["Ta", 0.4636, 0.6048, 0.3727], ["O", 0.9502, 0.5289, 0.4304], ["O", 0.0759, 0.3126, 0.2681], ["Ta", 0.7142, 0.3579, 0.7313], ["O", 0.2162, 0.8689, 0.2898], ["O", 0.9205, 0.9108, 0.644], ["N", 0.7499, 0.996, 0.8163], ["O", 0.2331, 0.8893, 0.4796], ["O", 0.2635, 0.4672, 0.3566], ["O", 0.4027, 0.9901, 0.3733], ["O", 0.4791, 0.5025, 0.3006], ["O", 0.308, 0.5279, 0.6143], ["O", 0.0823, 0.2601, 0.4301], ["Ta", 0.4304, 0.7453, 0.4946], ["Ta", 0.1013, 0.4282, 0.3218], ["N", 0.3694, 0.1815, 0.4569], ["Ta", 0.329, 0.987, 0.8386], ["O", 0.9205, 0.4617, 0.714], ["Nb", 0.2754, 0.4643, 0.6947], ["H", 0.4113, 0.4059, 0.2933], ["H", 0.1107, 0.0179, 0.2402], ["H", 0.0593, 0.0401, 0.1845], ["H", 0.5724, 0.5168, 0.2949], ["H", 0.1697, 0.9397, 0.9184], ["H", 0.1293, 0.7842, 0.8946], ["H", 0.5558, 0.2394, 0.8492], ["H", 0.541, 0.1438, 0.8995]]}, "definitions": "The barrier for holes is the channel's valence edge less the insulator's, and that for electrons is the insulator's conduction edge less the channel's. By our own rule, the glass's valence edge passes over one filled level for every 20 anions, which in oxides usually puts it 0.2 to 0.7 eV under the highest, and with nitrogen can put it further. Its conduction edge passes over up to as many empty levels that are spread over fewer than ten atoms.", "run_times": ["r²SCAN and HSE06 on the channel in our DFT code, 2 runs (3 to 12 atoms): 8 to 30 s each on 16 vCPUs (AMD EPYC, Intel Xeon).", "melt, quench and vibrations of the glass with PET-MAD, 6 runs (95 atoms): 1,629 to 1,989 s each on 4 vCPUs (AMD EPYC).", "r²SCAN relaxation of the glass in our DFT code, 6 runs (95 atoms): 158 to 408 s each on 16 vCPUs (AMD EPYC, Intel Xeon).", "levels of the glass in our DFT code, once with HSE06 and twice with dielectric-dependent PBE0, 6 runs (95 atoms): 181 to 330 s each on 16 vCPUs (AMD EPYC, Intel Xeon).", "melt and quench of the film with PET-MAD, 16 runs (123 atoms): 749 to 2,502 s each on 4 vCPUs (AMD EPYC, Intel Xeon).", "relaxation of the sheet on the film with PET-MAD and D3, 16 runs (159 atoms): 162 to 1,075 s each on 4 vCPUs (AMD EPYC, Intel Xeon).", "r²SCAN+rVV10 relaxation of the stack in our DFT code, 16 runs (159 atoms): 79 to 148 s each on 16 vCPUs (AMD EPYC, Intel Xeon)."]}